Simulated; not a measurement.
{"formula": "Li5Fe5Si7O24", "space_group": "P1", "property": "refractive index and optical absorption", "method": {"name": "r²SCAN+U by independent particles, moved to HSE06's gap, without excitons, local fields, phonons or spin–orbit coupling", "program": "dft", "known_error": "We have no test on magnets, and in our tests on 54 other crystals with direct gaps over 1.2 eV, it missed the refractive index measured below the gap by 3% on average."}, "notes": ["In a magnet one shift for all transitions is crude, and those within an ion's own shell, which colour many such crystals, are missing.", "The onsets share the error of HSE06's gap. In our tests on 44 magnetic insulators of 3d metals, HSE06 missed the measured gap, mostly an edge of absorption, by 0.7 eV on average, and was usually too wide.", "Coordinates of k are in the reciprocal axes of the conventional cell.", "The remaining notes are on the crystal's structure and ground state.", "In our tests on oxides, the gap in r²SCAN with a U missed measured ones by 0.5 eV on average, and was about as often too wide as too narrow.", "r²SCAN+U can choose the wrong magnetic order, or give one to a crystal that really has none."], "caution": "The crystal's structure or ground state is in some doubt; see the notes after the results.", "structure": {"cell": {"a": 7.705, "b": 7.788, "c": 9.352, "alpha": 88.24, "beta": 89.58, "gamma": 89.2}, "sites": [["Li", "1a", 0, 0, 0], ["Li", "1a", 0.0939, 0.6732, 0.7279], ["Li", "1a", 0.302, 0.2614, 0.2687], ["Li", "1a", 0.5035, 0.5098, 0.2642], ["Li", "1a", 0.7858, 0.2366, 0.9842], ["Fe", "1a", 0.1008, 0.1074, 0.73], ["Fe", "1a", 0.3841, 0.1835, -0.0046], ["Fe", "1a", 0.6046, 0.3949, 0.5242], ["Fe", "1a", 0.8814, 0.3221, 0.254], ["Fe", "1a", 0.9588, 0.616, 0.9909], ["Si", "1a", 0.1315, 0.8198, 0.4718], ["Si", "1a", 0.1828, 0.4128, 0.4893], ["Si", "1a", 0.3708, 0.5964, 0.0104], ["Si", "1a", 0.4353, 0.8792, 0.2497], ["Si", "1a", 0.6553, 0.6868, 0.7729], ["Si", "1a", 0.6839, 0.0848, 0.7562], ["Si", "1a", 0.8361, 0.9052, 0.2418], ["O", "1a", 0.0858, 0.322, 0.3589], ["O", "1a", 0.1212, 0.6135, 0.5113], ["O", "1a", 0.1255, 0.9046, 0.6261], ["O", "1a", 0.1535, 0.3166, 0.6414], ["O", "1a", 0.1943, 0.6365, 0.9241], ["O", "1a", 0.2041, 0.0897, 0.9066], ["O", "1a", 0.3134, 0.8608, 0.3907], ["O", "1a", 0.3817, 0.4033, 0.4293], ["O", "1a", 0.3754, 0.4041, 0.0864], ["O", "1a", 0.3951, 0.0634, 0.1753], ["O", "1a", 0.3894, 0.7148, 0.1529], ["O", "1a", 0.5432, 0.6266, 0.9153], ["O", "1a", 0.5799, 0.185, 0.8826], ["O", "1a", 0.5963, 0.5806, 0.6397], ["O", "1a", 0.6157, 0.8904, 0.7456], ["O", "1a", 0.6392, 0.8541, 0.2901], ["O", "1a", 0.6713, 0.1847, 0.6048], ["O", "1a", 0.7105, 0.432, 0.3488], ["O", "1a", 0.8417, 0.1006, 0.1766], ["O", "1a", 0.8598, 0.6563, 0.8097], ["O", "1a", 0.8798, 0.0887, 0.8237], ["O", "1a", 0.9028, 0.4125, 0.0707], ["O", "1a", 0.9123, 0.7993, 0.1089], ["O", "1a", 0.9647, 0.8784, 0.3775]], "relaxed_in": "r²SCAN+U (U = 2.5 eV on Fe)", "starting_structure": "a calculated one from the Alexandria database"}, "values": {"refractive_index_at_long_wavelengths": 1.63, "electronic_permittivity": 2.64, "refractive_index_at_589_nm": 1.65, "refractive_index_at_589_nm_by_polarisation": {"at 40° from a": 1.63, "at 38° from b": 1.64, "nearly perpendicular to the ab plane": 1.69}, "birefringence_at_long_wavelengths": 0.053, "birefringence_at_589_nm": 0.061, "abbe_number": 31, "onset_of_direct_absorption_at_1_per_μm_eV": 4.57, "onset_above_band_gap_eV": 0.4, "onset_of_direct_absorption_at_10_per_μm_eV": 4.86, "direct_absorption_at_589_nm_per_μm": 0, "efficiency_of_an_ideal_solar_cell_0.5_μm_thick_by_direct_absorption_percent": 0.0}, "ground_state": {"method": "r²SCAN+U", "program": "dft", "energy_above_hull_meV_per_atom": 88, "magnetic_order": "ferrimagnetic", "kind_of_order_is_decided_in_this_method": false}, "notes_on_the_results": {"notes": ["Every transition is moved up by 1.15 eV, which makes the least direct gap 4.18 eV, as in HSE06. That is also its band gap, to within 0.02 eV.", "The transition across r²SCAN+U's least direct gap, at the zone-boundary point k = (0.5, 0.5, 0), is forbidden or nearly so: its Kane energy 2|p|²/m is under 0.01 eV. The first transition at that point whose mean Kane energy is 1 eV or more lies 2.29 eV higher.", "Direct absorption that is under 1 per μm, but can still matter in a thick piece, begins at the least direct gap of 4.18 eV.", "Some polarisation reaches 1 per μm at 4.44 eV, and at 4.67 eV all of them do, a spread of 0.23 eV.", "Up to 11 eV, the mean ε₂, smoothed, has a peak of 2.0 at 5.6 eV.", "The remaining notes are on the crystal's structure and ground state.", "The crystal's relaxation moved far from the starting structure.", "The magnetic order is undecided, since the lowest states are too close to rank with confidence."]}, "run_times": {"this_property": ["HSE06 single point with band energies (41 atoms, 12 k-points, bands at 1 k-point, spin-polarised): 18 min on 16 vCPUs (AMD EPYC).", "r²SCAN+U single point with independent-particle optics, 2 runs (41 atoms, 72 k-points, spin-polarised): 2.4 min (1 k-point for the optics, 89 empty bands) and 61 min (146 empty bands) on 16 vCPUs.", "Together these used 22 vCPU-hours."]}}